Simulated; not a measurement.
{"formula": "Cd5SeS4", "space_group": "R3m", "property": "point defect", "of": {"defect": "interstitial S"}, "method": {"name": "r²SCAN+rVV10 supercell at one k-point, searched from several starting structures in PBEsol, corrected for its size, and set against HSE06's band edges", "program": "VASP 6.6.1, with our DFT code for the band edges and the permittivity, and pydefect 0.10.1 for the correction", "known_error": "This sort of defect wasn't checked systematically, but donors' levels deeper than 0.1 eV were 0.4 eV from measured ones on average, and anion vacancies' 0.6 eV; formation energies were 0.5 eV off for Schottky and Frenkel pairs, nearly all in halides, and a like calculation of neutral oxygen vacancies was 0.8 eV off."}, "notes": ["Charges from +2 to −2 were calculated, in a supercell of 70 atoms whose images lie 11.0 Å apart. There, at one k-point, VASP relaxed 17 defect structures with PBEsol, and then, with r²SCAN+rVV10, the best at each charge that the defect held. A relaxation stops, often at its first step in the second functional, once it is predicted to gain under 4 meV more in the first or 8 meV in the second, and that gain is counted. One that runs out of steps may have up to 50 meV left. The size correction (after Kumagai and Oba) uses a static permittivity of 9.1 to 9.2 by axis.", "Each charge's spin was chosen in PBEsol, at a k-point that splits degenerate levels, so a higher one may be the true one. Only a few of its possible places were calculated, so a lower one may have been missed. Only the nearest neighbours are listed, so longer bonds may be left out.", "The remaining notes are on the crystal's structure and ground state.", "The gap in r²SCAN+rVV10 is typically 20 to 30% too narrow, by our tests."], "caution": "Some of these results are doubtful; see the notes after them.", "structure": {"cell": {"a": 4.171, "c": 51.133}, "sites": [["Cd", "3a", 0, 0, 0], ["Cd", "3a", 0, 0, 0.1965], ["Cd", "3a", 0, 0, 0.3987], ["Cd", "3a", 0, 0, 0.5955], ["Cd", "3a", 0, 0, 0.7976], ["Se", "3a", 0, 0, 0.6471], ["S", "3a", 0, 0, 0.0494], ["S", "3a", 0, 0, 0.2461], ["S", "3a", 0, 0, 0.4483], ["S", "3a", 0, 0, 0.8472]], "relaxed_in": "r²SCAN+rVV10", "starting_structure": "a calculated one from the Alexandria database"}, "values": {"host_band_gap_eV": 1.71, "stable_charges": [1, 0], "transition_levels": [{"charges": "+1/0", "above_valence_band_eV": 0.31, "below_conduction_band_eV": 1.4}], "formation_energy_with_fermi_level_at_valence_band_top_eV": {"+2": 1.35, "+1": 1.28, "0": 1.58}, "formation_energy_with_fermi_level_in_mid_gap_eV": 1.58, "growth_for_these_energies": {"favours_the_defect": "most", "chemical_potentials_from_elements_at_0_K_eV": {"S": -0.12}, "in_equilibrium_with": ["the phases into which the crystal would decompose, in its place", "elemental Se", "solid CdS from the Materials Project"]}, "opposite_growth": {"chemical_potentials_from_elements_at_0_K_eV": {"S": -1.57}, "in_equilibrium_with": ["the phases into which the crystal would decompose, in its place", "elemental Cd", "solid CdSe from the Materials Project"], "adds_to_formation_energy_eV": 1.45}, "unpaired_electrons": {"+1": 1, "0": 0}, "capture_of_a_carrier": {"charge_before": 1, "captures": "electron", "zero_phonon_line_eV": 1.4, "relaxation_energy_eV": 0.4, "mean_phonon_energy_meV": 29, "huang_rhys_factor": 13.5, "classical_barrier_to_nonradiative_capture_eV": 0.64, "emission_peak_if_radiative_eV": 1.01, "emission_width_at_300_K_eV": 0.35}}, "ground_state": {"method": "r²SCAN+rVV10", "program": "our DFT code", "energy_above_hull_meV_per_atom": 7, "magnetic_order": "none"}, "notes_on_the_results": {"notes": ["Aligned by the mean electrostatic potential, HSE06's valence-band top lies 0.30 eV below r²SCAN+rVV10's, and its conduction-band bottom 0.26 eV above r²SCAN+rVV10's, whose gap is 1.15 eV with the supercell's settings. Unless it is said below, a deep level stays put while those edges move, so its depth changes by that edge's shift.", "At a charge of 0, it has 1 S at 2.07 Å and 1 Cd at 2.50 Å, and one S atom has moved 1.2 Å away from it. At a charge of +1, with one unpaired electron and 63% of the atoms' spin on two S, it has 1 S at 2.01 Å, and one S atom has moved 0.8 Å away from it.", "At a charge of +2 it or the atoms near it can rearrange, but the best such structure that was found misses being stable by 0.08 eV where it comes nearest: it has 1 S at 2.06 Å and 1 Se at 2.31 Å, and 2 Cd atoms have moved 0.7 to 0.9 Å away from it.", "These energies put the crystal 7 meV per atom above its competing phases, which is within the functional's error, so the chemical potentials are those at which those phases coexist.", "At a charge of +1 the defect can capture an electron from the conduction-band bottom, which frees 1.40 eV. The atoms then move, by 4.0 amu^½ Å in mass-weighted distance, and give 0.40 eV to phonons, so the emission peaks at 1.01 eV. Of that relaxation, 0.10 eV is the correction for the cell's size, mostly for the ions' polarisation beyond it. The motion and its forces are only those within the cell. By the forces that set off that motion, the phonons' mean energy is 29 meV, and so the Huang–Rhys factor is 13. That makes the band 0.25 eV wide at half its height in the cold, and 0.35 eV at 300 K. The two states' parabolas cross 0.64 eV up, which is the classical barrier to capture without light. Any error in HSE06's gap passes into these energies. Stiff modes rule the phonons' mean energy, so the Huang–Rhys factor is a lower bound. In our tests in GaN, this method's emission peaks were 0.15 to 0.9 eV too low.", "With the Fermi level at the valence-band top, the formation energy is 4.37 eV at a charge of −1 and 6.05 eV at −2. By these runs those charges are never stable, and in a larger cell the defect may not keep them."]}, "run_times": {"this_property": ["Our DFT code, r²SCAN single point, 2 runs (10 atoms): 5 s (49 k-points) and 12 s (196 k-points) on 4 vCPUs (Intel Xeon).", "Our DFT code, r²SCAN single point with band energies, 3 runs (10 atoms): from 11 s (100 k-points, bands at 4 k-points) to 26 s (49 k-points, bands at 3 k-points) on 4 vCPUs (Intel Xeon), summing to 53 s.", "Our DFT code, HSE06 single point (10 atoms, 100 k-points): 60 s on 16 vCPUs (Intel Xeon).", "Our DFT code, r²SCAN DFPT Γ-point phonons, permittivity and Born charges with their ground state (10 atoms, 121 k-points, 864-point k-mesh for the field's response in a reduced basis): 24 min on 16 vCPUs (Intel Xeon).", "pydefect, finite-size charge corrections, 17 runs: 2 to 3 s each on 4 vCPUs (Intel Xeon), summing to 38 s.", "Its runs, timed or not, include those on the perfect crystal, and any on an element, but not those behind its hull of competing phases."]}}